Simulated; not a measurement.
{"formula": "Mo2Rh9Ir", "space_group": "P-1", "property": "Mössbauer parameters", "of": {"nucleus": "193Ir"}, "method": {"name": "r²SCAN", "program": "dft", "known_error": "These runs use's own PAW data, which differ from the ground state's."}, "notes": ["Spin–orbit coupling is left out, which can move the gradients at and beside Ir. In our tests it moved some heavy elements' by next to nothing, and Bi's in Bi₂Se₃ by over half."], "values": {"sites": {"Ir": {"isomer_shift_mm_per_s": 0.89, "quadrupole_splitting_mm_per_s": 0.38, "Vzz_1e21_V_per_m2": 2.47, "asymmetry": 0.19, "Vzz_axis": "at 69° to its shortest bond (to Rh)"}}}, "structure": {"cell": {"a": 4.684, "b": 6.054, "c": 6.058, "alpha": 84.29, "beta": 82.81, "gamma": 82.73}, "sites": [["Mo", "2i", 0.2498, 0.5929, 0.9085], ["Rh", "1a", 0, 0, 0], ["Rh", "2i", 0.0011, 0.3327, 0.6734], ["Rh", "2i", 0.2494, 0.9152, 0.5834], ["Rh", "2i", 0.2512, 0.2587, 0.2413], ["Rh", "2i", 0.4963, 0.825, 0.1687], ["Ir", "1h", 0.5, 0.5, 0.5]], "relaxed_in": "r²SCAN", "starting_structure": "a calculated one from the Alexandria database"}, "ground_state": {"method": "r²SCAN", "program": "dft", "energy_above_hull_meV_per_atom": 86, "magnetic_order": "none"}, "notes_on_the_results": {"notes": ["The parameters are for atoms at rest. Velocities are for the γ ray of 73 keV. The splitting has the sign of eQVzz, for the ground level's tabulated quadrupole moment Q of +751 mb (Stone, IAEA, INDC(NDS)-0833, 2021).", "At Ir, a coarser mesh of k-points changes the quadrupole splitting by 0.02 mm/s.", "By Löwdin's projections in the DFT code, Ir's d orbitals hold 7.83 electrons, and dxy + dx²−y² − (dxz + dyz)/2 − dz² is +0.02, with z along the axis of Vzz. These counts move charge from anions to cations, so they compare only between sites with like neighbours, and to about 0.03 electron. A positive imbalance makes Vzz more positive, but uneven p orbitals, which aren't counted, often outweigh it.", "The isomer shift is against Ir metal, from the density at the nucleus by a straight line that is fitted to the measured shifts of 7 sites. So few sites make the known error itself unsure, and five of them are complex ions, which we calculated in salts of our own choice."]}, "run_times": {"this_property": ["r²SCAN single point with electric field gradients (12 atoms, 1,215 k-points): 1.7 min on 16 vCPUs (Intel Xeon).", "r²SCAN single point with electric field gradients on a coarser k-mesh as a check (12 atoms, 528 k-points): 99 s on 4 vCPUs (Intel Xeon).", "r²SCAN single point (12 atoms, 528 k-points): 43 s on 16 vCPUs (Intel Xeon).", "Together these used 46 vCPU-minutes."]}}